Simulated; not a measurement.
{"formula": "Zr4SiC2As", "space_group": "P-6m2", "property": "relaxed structure and formation energy", "method": {"name": "r²SCAN", "program": "dft", "known_error": "On alloys and other crystals with few anions or none in our tests, it missed measured formation enthalpies by 0.05 eV per atom and volumes by 1.5% on average. Its competing phases and elements may have used any of our builds. Put on one zero, their energies agreed within 0.13 meV per atom in nine of ten, but about one magnetic run in fifty ended in another state."}, "notes": ["A learned potential took the relaxation's first steps, and DFT finished it. No distortion of lower symmetry was looked for, except any that an order of spins or orbitals brings, so the crystal may be unstable against one.", "The hull is built from a list of measured and predicted phases of these elements, in the same method. Most of those were relaxed by a learned potential and then loosely by DFT, which in a few left the potential's cell as it was.", "In our tests the cohesive energies of 22 transition metals missed by 0.4 eV per atom on average, and a compound carries its elements' errors in proportion.", "The states at the Fermi level are averaged over about 0.1 eV.", "A label such as Zr1 counts that element's sites, in the structure's order.", "Our list of phases has no other structure of this formula, so none was compared."], "values": {"formation_energy_eV_per_atom": -0.98, "energy_above_hull_meV_per_atom": 100, "cohesive_energy_eV_per_atom": 6.67, "band_gap_eV": 0.0, "states_at_fermi_level_per_eV_per_atom": 0.38, "unenhanced_sommerfeld_coefficient_mJ_per_K2_per_mol_of_atoms": 0.9, "density_g_per_cm3": 6.24, "volume_Å3_per_atom": 16.37, "magnetic_order": "none", "dimensions_of_bonding": 3, "is_polar": false, "nearest_neighbours_Å": {"Zr–C": 2.34, "Zr–As": 2.74, "Zr–Si": 2.85}, "neighbours": {"Zr1": "3 C at 2.35 Å, 3 As at 2.74 Å and 10 Zr (3 at 3.21, 6 at 3.41 and 1 at 3.80 Å) [ZrC₃As₃ octahedron, angles 77 to 94°]", "Zr2": "3 C at 2.34 Å, 3 Si at 2.85 Å and 9 Zr (3 at 3.21 and 6 at 3.41 Å)", "Si": "6 Zr at 2.85 Å [trigonal prism]", "C": "6 Zr (3 at 2.34 and 3 at 2.35 Å)", "As": "6 Zr at 2.74 Å"}, "shortest_distances_of_other_pairs_Å": {"Si–Si": 3.41}, "lowest_mixture_of_other_formulas": [{"formula": "ZrC", "space_group": "Fm-3m", "share_of_atoms": 0.5, "formation_energy_eV_per_atom": -1.003, "structure_is_from": "the Materials Project"}, {"formula": "ZrAs", "space_group": "P6_3/mmc", "share_of_atoms": 0.25, "formation_energy_eV_per_atom": -1.332, "structure_is_from": "the Materials Project"}, {"formula": "ZrSi", "space_group": "Cmcm", "share_of_atoms": 0.25, "formation_energy_eV_per_atom": -0.98, "structure_is_from": "the Materials Project"}], "energy_above_that_mixture_meV_per_atom": 100}, "structure": {"cell": {"a": 3.412, "c": 12.99}, "sites": [["Zr", "2g", 0, 0, 0.3538], ["Zr", "2h", "1/3", "2/3", 0.1582], ["Si", "1a", 0, 0, 0], ["C", "2i", "2/3", "1/3", 0.2558], ["As", "1d", "1/3", "2/3", 0.5]], "relaxed_in": "r²SCAN", "before_relaxation": {"source": "a calculated one from the Open Quantum Materials Database", "space_group": "P-6m2", "cell": {"a": 3.4, "c": 13.143}, "sites": [["Zr", "2g", 0, 0, 0.3515], ["Zr", "2h", "1/3", "2/3", 0.1574], ["Si", "1a", 0, 0, 0], ["C", "2i", "2/3", "1/3", 0.2543], ["As", "1d", "1/3", "2/3", 0.5]]}}, "notes_on_the_results": {"notes": ["Through its 3 C and 3 As, Zr1 shares a face with 1 Zr, edges with 9 Zr, and corners with 9 Zr (Zr–C/As–Zr 138 to 180°). Through its 3 C, Zr2 shares edges with 3 Zr, and corners with 9 Zr (Zr–C–Zr 93 to 180°). That count leaves out Si.", "The formation energy is relative to ω-Zr (lower in r²SCAN than its usual form), diamond Si, graphite and black As (not its usual form).", "No lower state came from starting with parallel spins."]}, "run_times": {"relaxation_and_ground_state": ["The learned potential PET-MAD, first guess at the structure, which DFT may not use (8 atoms): 9 s on 4 vCPUs (AMD EPYC).", "r²SCAN single point, 5 runs (8 atoms): from 3 s (300 k-points, light settings) to 8 s (900 k-points) on 4 vCPUs (AMD EPYC), summing to 27 s.", "r²SCAN relaxation (8 atoms, 363 k-points, 6 steps): 8 s on 4 vCPUs (AMD EPYC).", "r²SCAN relaxation (8 atoms, 900 k-points, 5 steps): 10 s on 16 vCPUs (Intel Xeon).", "r²SCAN single point with band energies (8 atoms, 432 k-points, bands at 144 k-points): 10 s on 4 vCPUs (AMD EPYC).", "Together these used 6.3 vCPU-minutes."]}}